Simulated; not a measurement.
{"formula": "SnWO4", "space_group": "P2_1/c", "property": "band gap", "method": {"name": "HSE06, without phonons or spin–orbit coupling, but for the values that name the coupling", "program": "dft", "known_error": "In our tests on 25 oxides of early transition metals to which it gave 2 to 4 eV, HSE06 missed the measured gap, mostly an edge of absorption, by 0.4 eV on average, and was usually too wide."}, "notes": ["HSE06's band edges were sought on its k-mesh, at points where the ground state's bands lie at or near their edges, and where its own levels pointed to a narrower gap. So a place that symmetry doesn't fix is usually taken from those bands, and is only rough.", "The change that spin–orbit coupling makes to the gap is from HSE06 made self-consistent with it.", "Coordinates of k are in the reciprocal axes of the conventional cell."], "values": {"band_gap_eV": 3.14, "gap_type": "indirect", "valence_top_at": "near k = (0.5, 0.2, 0)", "conduction_bottom_at": "near k = (0.19, 0, −0.22)", "least_direct_gap_eV": 3.17, "least_direct_gap_at": "near k = (0.5, 0.11, 0)", "band_gap_with_spin_orbit_eV": 3.1, "least_direct_gap_with_spin_orbit_eV": 3.14}, "measured": ["Measured on SnWO4 (β, cubic, P213): band gap 2.6 eV.", "Measured on SnWO4 (β, P213): band gap 2.7 eV (approximate).", "Measured on SnWO4 (β (cubic), P213): band gap 2.7 eV (direct, approximate).", "Measured on SnWO4 (β, P213): optical gap 2.91 eV (powder, microcubes)."], "structure": {"cell": {"a": 5.467, "b": 4.932, "c": 13.456, "beta": 104.78}, "sites": [["Sn", "4e", 0.1793, 0.2396, 0.1568], ["W", "4e", 0.3775, 0.2427, 0.9253], ["O", "4e", 0.0769, 0.1072, 0.371], ["O", "4e", 0.2753, 0.5471, 0.4927], ["O", "4e", 0.4032, 0.0558, 0.5701], ["O", "4e", 0.4225, 0.0958, 0.8082]], "relaxed_in": "r²SCAN", "starting_structure": "a guess, made by putting other elements into another crystal's structure, and relaxing or resizing it with learned potentials"}, "ground_state": {"method": "r²SCAN", "program": "dft", "energy_above_hull_meV_per_atom": 26, "band_gap_eV": 2.46, "band_gap_with_spin_orbit_eV": 2.42, "magnetic_order": "none"}, "notes_on_the_results": {"notes": ["The remaining notes are on the crystal's structure and ground state.", "Another structure of this formula, a measured one (COD 9007595) in space group Pnna, lies 24 meV per atom below the crystal."]}, "run_times": {"this_property": ["HSE06 single point with band energies, 2 runs (24 atoms): 24 s (12 k-points, bands at 3 k-points) and 60 s (36 k-points, bands at 7 k-points) on 16 vCPUs (AMD EPYC).", "HSE06+SOC single point with band energies (24 atoms, 12 k-points, bands at 3 k-points): 1.9 min on 32 vCPUs (AMD EPYC).", "Together these used 84 vCPU-minutes."]}}